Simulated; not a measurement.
{"formula": "Ca2Ru2SnSi", "space_group": "P4mm", "property": "band gap", "method": {"name": "HSE06, without phonons or spin–orbit coupling", "program": "dft", "known_error": "In our tests HSE06 closed several narrow gaps, of up to 0.3 eV, and an optical one of 0.75 eV. A zero can also be false where the real crystal has a lower symmetry."}, "values": {"band_gap_eV": 0.0, "band_gap_with_spin_orbit_eV": null}, "structure": {"cell": {"a": 4.389, "c": 6.844}, "sites": [["Ca", "1a", 0, 0, 0], ["Ca", "1b", 0.5, 0.5, 0.3836], ["Ru", "2c", 0.5, 0, 0.7084], ["Sn", "1a", 0, 0, 0.4899], ["Si", "1b", 0.5, 0.5, 0.8489]], "relaxed_in": "r²SCAN", "starting_structure": "a calculated one from the Open Quantum Materials Database"}, "ground_state": {"method": "r²SCAN", "program": "dft", "energy_above_hull_meV_per_atom": 70, "band_gap_eV": 0.0, "band_gap_with_spin_orbit_eV": 0.0, "magnetic_order": "none"}, "notes_on_the_results": {"notes": ["HSE06 with spin–orbit coupling wasn't run, since so plain a metal would have no gap with it either."]}, "run_times": {"this_property": ["HSE06 single point with band energies (6 atoms, 108 k-points, bands at 2 k-points): 16 s on 16 vCPUs (AMD EPYC)."]}}